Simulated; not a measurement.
{"formula": "CaPaBr6", "space_group": "C2/m", "property": "orbital make-up of the electronic states", "method": {"name": "r²SCAN+rVV10, with Löwdin's projections of the states", "program": "our DFT code", "known_error": "In our tests on 61 crystals, our DFT code and VASP agreed within 0.05 eV on a centre and 1 point on a share nine times in ten, but another choice of orbitals often changes a share by 10 to 60% of itself, and typically moves a centre by 0.1 eV, or by 0.3 for an early metal's d and 0.7 for a metal's p."}, "notes": ["Our DFT code projects the states on free atoms' orbitals, made orthogonal by Löwdin's method, and our own script averages over energy, so counts and shares are approximate.", "A shell's centre is the mean energy of the middle 80% of its filled states, over all its element's atoms, and its marks are the means around their 10% and 90% points. Its count includes its share of the bonds, so a formally empty shell has one too.", "Energies are from the valence-band top, and states are counted down to −12 eV, or −17 for Pa 6d and Br 4p. A shell may have gaps between its marks, so its centre is a mean and needn't be a level. Weight in a distant band can pull a mark far out, and the centre too.", "In reality the 5f states of Pa are much changed by spin–orbit coupling and by correlation, which are left out, so their figures are only a rough guide.", "The shares of the highest filled and the lowest empty state are means over any states that are degenerate with them. Those within 0.3 eV can differ, since a flatter band nearby can outweigh that state.", "The rest of the states lies in shells that aren't named, such as most elements' outer s, or in no orbital, as between the atoms. Most metals' empty p shells aren't projected on, so their neighbours' counts and shares take in part of that weight.", "The empty d shell of Ca is projected on for the shares, and not for the counts.", "The d shells of Ca and Pa are wide enough to take in part of the neighbours' states, so their weight in the filled states can be too high.", "These states are calculated without spin–orbit coupling, which would split Br 4p.", "The remaining notes are on the crystal's structure and ground state.", "Few compounds of Pa have been made, so a missing competing phase is likelier than usual.", "A partly filled 5f shell has several states in r²SCAN, and a calculation can end in one that is up to 0.1 eV per atom above the lowest, with another gap and another ranking of the magnetic orders.", "r²SCAN puts the filled 5f levels of protactinium too high and the empty ones too low, so the real gap may be much wider than r²SCAN's, as it was by 1.5 to 2 eV in our tests of three dioxides.", "With spin–orbit coupling a gap in r²SCAN+rVV10 is usually too narrow, so it needn't be nearer the real one than the gap without.", "r²SCAN+rVV10 can choose the wrong magnetic order, or give one to a crystal that really has none."], "caution": "The crystal's structure or ground state is in some doubt; see the notes after the results.", "structure": {"cell": {"a": 7.051, "b": 11.718, "c": 7.032, "beta": 107.21}, "sites": [["Ca", "2a", 0, 0, 0], ["Pa", "2d", 0, 0.5, 0.5], ["Br", "4i", 0.2494, 0, 0.7407], ["Br", "8j", 0.2407, 0.3348, 0.7476]], "relaxed_in": "r²SCAN+rVV10", "starting_structure": "a calculated one from the Open Quantum Materials Database"}, "values": {"filled_shells": {"Pa 6d": {"electrons_per_atom": 2.2, "centre_eV": null, "lower_mark_eV": null, "upper_mark_eV": -3.3}, "Pa 5f": {"electrons_per_atom": 1.8, "centre_eV": -1.29, "lower_mark_eV": -3.4, "upper_mark_eV": 0.0}, "Br 4p": {"electrons_per_atom": 5.4, "centre_eV": -3.35, "lower_mark_eV": -4.5, "upper_mark_eV": -2.4}}, "shares_within_0.3_eV_of_the_valence_band_top_percent": {"Pa 5f": 99}, "shares_within_0.3_eV_of_the_conduction_band_bottom_percent": {"Pa 5f": 86, "Br 4p": 10, "Ca 3d": 2, "the rest": 3}, "shares_of_the_highest_filled_state_percent": {"Pa 5f": 99}, "shares_of_the_lowest_empty_state_percent": {"Pa 5f": 85, "Br 4p": 7, "Ca 3d": 6, "the rest": 2}, "other_spins_edge_below_the_valence_band_top_eV": 2.14, "other_spins_edge_above_the_conduction_band_bottom_eV": 0.48, "top_and_bottom_have_opposite_spins": false}, "ground_state": {"method": "r²SCAN+rVV10", "program": "our DFT code", "energy_above_hull_meV_per_atom": 21, "magnetic_order": "ferromagnetic", "kind_of_order_is_decided_in_this_method": false}, "notes_on_the_results": {"notes": ["Part of Pa 6d lies far down, among the s bands, which pull its lower mark down to −15.6 eV, and can pull its centre too, which comes out at −5.73 eV, so neither is given as a value.", "The remaining notes are on the crystal's structure and ground state.", "The ground state's moments on protactinium are the spins alone, without the orbital moments that spin–orbit coupling brings. The real moments on protactinium, and their order, may be quite different, or they may vanish.", "The magnetic order is undecided, since the lowest states are too close to rank with confidence.", "The gap depends on the order: in r²SCAN+rVV10 and on the same k-points, another state, with opposed spins and no net moment, has a gap that is 0.07 eV wider."]}, "run_times": {"this_property": ["Our DFT code, r²SCAN+rVV10 single point with density of states, 2 runs (8 atoms, 100 k-points, 900-point k-mesh for the density of states, spin-polarised): 84 to 89 s each on 16 vCPUs (Intel Xeon).", "Of these, the runs added for the analysis of the shells (methods run: r²SCAN+rVV10) used 24 vCPU-minutes.", "Of these, the runs added for the analysis of the band edges (methods run: r²SCAN+rVV10) used 22 vCPU-minutes.", "A calculation may also rest on runs that weren't added for it."]}}